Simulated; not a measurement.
{"formula": "Hf4CoGe", "space_group": "I422", "property": "Bader charges", "method": {"name": "r²SCAN, with Bader's analysis of the density", "program": "our DFT code", "known_error": "In our tests on over 100 crystals, our DFT code's and VASP's mean charges of an element differed by 0.01 e in the median, and by about 0.3 e at most, in perchlorates, where our DFT code's match a calculation with all the electrons."}, "notes": ["A Bader charge is not an oxidation state: in a salt it's usually smaller, and in an alloy it also counts how the atoms share the space.", "Our own script averages the atoms' charges, and gives any maximum of the density on a bond between two like atoms of a non-metal or metalloid to those atoms.", "Electrons between the atoms, as in an electride, count as an atom's unless the density has a maximum there.", "The values leave out spin–orbit coupling.", "The remaining notes are on the crystal's structure and ground state.", "r²SCAN puts the magnetic metals Cr, Fe and Co too low in energy beside many of their compounds, so one that has been made can seem unstable, most of all where that element is among its competing phases.", "r²SCAN can give a metal moments that are too large, or that the real one lacks, and can choose the wrong order."], "caution": "The crystal's structure or ground state is in some doubt; see the notes after the results.", "structure": {"cell": {"a": 6.449, "c": 5.38}, "sites": [["Hf", "8j", 0.1616, 0.6616, 0.25], ["Co", "2a", 0, 0, 0], ["Ge", "2b", 0, 0, 0.5]], "relaxed_in": "r²SCAN", "starting_structure": "a calculated one from the Open Quantum Materials Database"}, "values": {"mean_charges_e": {"Hf": 0.82, "Co": -1.46, "Ge": -1.83}, "mean_basin_volumes_Å3": {"Hf": 18.0, "Co": 18.5, "Ge": 21.4}}, "ground_state": {"method": "r²SCAN", "program": "our DFT code", "energy_above_hull_meV_per_atom": 82, "magnetic_order": "antiferromagnetic"}, "notes_on_the_results": {"notes": ["The remaining notes are on the crystal's structure and ground state.", "Another structure of this formula, one from Alexandria in space group P4/mcc, lies 13 meV per atom below the crystal."]}, "run_times": {"this_property": ["Our DFT code, r²SCAN single point with Bader charges (24 atoms, 192 k-points, spin-polarised): 1.8 min on 16 vCPUs (Intel Xeon)."]}}